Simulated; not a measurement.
{"material": "amorphous SiO₂/largely crystalline HfO₂ with an oxide layer of 75% P and 25% Pr", "family": "dipole layers between amorphous silica and largely crystalline hafnia", "design": {"dopant": "P", "codopant": "Pr", "share": 25}, "added_cations_1e14_per_cm2": {"P": 5.44, "Pr": 1.81}, "method": "Learned potentials made this structure. NEP89 quenched the two films, and PET-MAD relaxed them, and then, with every mass set to 25 u, melted the middle of the stack at 5000 K, held it at 3200 K for 4.5 ps, cooled it to 1400 K in 9 ps and then to 100 K, and relaxed it. r²SCAN in our DFT code at 500 eV (PAW, Γ point, dipole correction) then relaxed it for up to 12 steps, towards 0.12 eV/Å. Atoms tagged 0 stayed where the potentials put them, and those tagged 2 moved as one body. The undoped stacks' and crystalline oxides' values were calculated beforehand in our DFT code, with the same PAW files. A threshold shift is the vacuum step of a blank, which is the same stack with a layer of HfO₂, less this stack's. The learned potential is poor for open 4f shells, so it melted La in place of Pr, and only the DFT relaxation tells the two apart. There Pr is trivalent, with its 4f electrons held in the core, so their levels are left out of the gap. In trials with P alone, no chain of bonds joined the silica to the hafnia in 3 of 16 cells. The shift of such a cell is that of two separate faces with the oxide between them, and not of a bonded gate stack.", "check_against_measurements": "This method missed its check: for six elements, differences between mean shifts were 0.32 V off, where 0.25 was allowed and predicting no change gives 0.44. That supports a large change's direction, and not its size. The other quantities are unchecked. No measured shift was compared for P. No measured shift was compared for Pr.", "limits": "There is no silicon channel, gate metal or fixed charge, and the layer was put at the interface by hand. The potentials have no explicit long-range electrostatics. PET-MAD's energies favour large dipoles more than r²SCAN's do, so it probably exaggerates differences between layers. The slab's free faces can set its gap. The melt's height is fixed by an assumed volume for each oxide, which the added thickness mostly repeats.", "note": "This is one small glass. Its step scatters from glass to glass by 0.6 to 1.2 V, depending on the layer, so only the mean of many is a prediction. A state's shares are as our DFT code divides it among the atoms, and another division would give other shares.", "caution": "Some of these results are doubtful; see the notes after them.", "zero_of_the_shifts": "The blank only adds HfO₂ to HfO₂, which should shift nothing, yet its vacuum step lies 0.26 ± 0.05 V from that of the stack with no layer, for an unknown cause. So the zero of these shifts is unsure by about that much, and those from the blank were mostly more negative than the measured ones.", "threshold_shift_of_all_cells_V": {"mean": -0.481, "standard_error": 0.098, "cells": 127, "mean_from_the_stack_with_no_layer": -0.208}, "r2SCAN": {"vacuum_step_hafnia_less_silica_eV": -1.232, "slab_gap_eV": 4.08, "highest_filled_state_shares": {"Si": 0.0, "O": 0.96, "Hf": 0.04, "P": 0.0, "Pr": 0.0}, "lowest_empty_state_shares": {"Si": 0.0, "O": 0.4, "Hf": 0.6, "P": 0.0, "Pr": 0.0}, "threshold_shift_V": -0.551, "largest_force_left_eV_per_angstrom": 0.104, "dopants": {"P": {"effective_coordination_number": 3.87, "oxygen_bond_angstrom": 1.538, "share_of_its_oxygens_on_Si": 0.23, "share_of_its_oxygens_on_Hf": 0.41}, "Pr": {"effective_coordination_number": 4.99, "oxygen_bond_angstrom": 2.391, "share_of_its_oxygens_on_Si": 0.09, "share_of_its_oxygens_on_Hf": 0.55}}, "Si_O_Si_bridges": 44, "oxygens_on_one_Si": 8, "O_O_bonds": 0}, "structure_from_the_learned_potentials": {"cell_angstrom": [10.5, 10.5, 30.0], "elements": "Si Si Si O O Si O Si O O O O O Si O Si O Si O O O Si O O Si O O O O O Si Si Si O Si Si O Si O O O O Si O Si O O O O O Si Si O O O Si Si O O O Si O O Si O O O O O O O O O O Hf O Hf Hf Hf O O Hf O O O O O O Hf Hf O Hf Hf O O Hf Hf O O Hf Hf Hf O O O Hf O Hf O Hf Hf O O O O O Hf O O Hf O O O O O O O O O O Hf O O O O O Hf O O Hf O O O Hf O O P O Pr O O P P O O O O O P P P O Pr O O O O O O O", "tags": "01111111100001010101110111110010001100111110011111000000000100001001011121112222112112211221212212122121211122121112112211112121121122212122222111111111111111111111111111", "positions_angstrom": [[6.223, 4.49, 6.437], [6.365, 4.35, 9.535], [8.517, 2.45, 10.334], [4.103, 2.104, 14.729], [9.202, 7.248, 13.042], [1.326, 5.671, 10.61], [0.815, 5.158, 9.176], [10.401, 6.21, 13.304], [0.271, 5.61, 11.847], [4.187, 0.811, 5.786], [7.568, 8.087, 5.888], [6.368, 3.982, 7.964], [7.666, 4.291, 5.689], [4.873, 7.593, 12.16], [9.73, 7.758, 7.369], [3.566, 10.372, 11.464], [4.166, 2.169, 7.98], [7.615, 0.425, 12.09], [9.373, 4.705, 7.623], [8.7, 1.59, 11.681], [4.134, 9.039, 12.186], [2.213, 6.762, 15.201], [4.89, 8.663, 6.241], [1.178, 6.987, 13.959], [9.025, 8.348, 11.866], [7.152, 5.736, 9.641], [8.123, 7.795, 10.652], [6.985, 10.456, 10.644], [3.679, 10.112, 8.08], [10.27, 10.38, 7.096], [7.496, 0.173, 9.122], [9.988, 9.17, 8.11], [6.169, 7.696, 6.697], [6.127, 0.39, 8.261], [6.862, 7.299, 9.788], [3.955, 4.703, 11.532], [9.416, 6.224, 5.339], [9.2, 7.764, 5.834], [9.784, 3.376, 10.018], [2.458, 4.605, 11.011], [3.721, 7.36, 14.896], [10.434, 8.715, 11.175], [1.275, 8.692, 10.291], [8.571, 9.499, 8.787], [10.389, 3.931, 8.636], [5.598, 7.582, 10.743], [8.386, 1.514, 9.016], [7.129, 3.261, 10.431], [1.906, 7.194, 10.438], [8.423, 9.624, 12.622], [9.216, 4.729, 5.993], [3.746, 9.859, 6.46], [6.428, 7.874, 8.32], [5.076, 3.48, 5.831], [2.205, 9.547, 5.919], [0.645, 10.102, 5.763], [0.906, 2.618, 6.094], [0.977, 9.071, 8.73], [0.717, 1.18, 5.291], [4.924, 4.495, 10.27], [3.995, 2.358, 6.36], [5.842, 6.102, 6.398], [2.51, 2.918, 5.968], [4.596, 0.791, 8.742], [4.388, 0.705, 10.336], [0.59, 2.769, 7.714], [10.373, 3.712, 5.417], [2.182, 9.897, 10.834], [10.183, 8.895, 5.068], [5.78, 7.592, 13.527], [6.532, 0.856, 13.152], [4.115, 6.149, 12.254], [9.826, 4.698, 23.11], [4.237, 0.544, 17.385], [7.712, 3.269, 17.997], [8.852, 3.713, 16.219], [1.077, 0.562, 23.403], [6.326, 8.471, 24.5], [2.822, 3.224, 24.502], [6.326, 9.945, 23.11], [0.822, 3.128, 20.57], [9.872, 1.517, 20.717], [6.325, 1.972, 22.917], [8.974, 2.956, 19.61], [1.326, 8.487, 20.579], [4.574, 1.928, 24.875], [1.075, 1.933, 24.875], [4.419, 0.854, 21.258], [4.51, 5.361, 19.293], [9.825, 3.226, 24.502], [2.827, 9.948, 23.116], [9.966, 7.671, 20.901], [6.322, 3.223, 24.502], [4.078, 3.452, 12.611], [1.075, 7.181, 24.876], [9.828, 8.475, 24.504], [3.351, 8.022, 20.878], [2.826, 1.975, 22.917], [2.3, 5.161, 15.324], [4.575, 0.561, 23.402], [4.573, 5.809, 23.395], [6.286, 0.187, 20.574], [6.328, 7.221, 22.913], [4.572, 6.241, 21.199], [8.071, 1.928, 24.873], [1.471, 8.1, 18.402], [6.252, 1.763, 19.392], [2.654, 2.16, 20.888], [8.076, 7.178, 24.869], [1.074, 5.814, 23.399], [6.663, 7.282, 20.854], [1.071, 4.375, 24.928], [8.26, 6.005, 21.204], [6.042, 4.207, 18.763], [2.728, 1.475, 18.904], [4.574, 4.369, 24.923], [1.924, 4.023, 16.829], [2.998, 6.906, 19.184], [9.831, 1.977, 22.918], [2.826, 8.473, 24.502], [6.062, 6.791, 19.017], [3.662, 4.189, 17.688], [8.198, 1.186, 17.326], [8.071, 0.748, 21.337], [8.073, 4.37, 24.924], [0.573, 5.903, 21.146], [9.828, 9.947, 23.115], [1.777, 10.017, 17.508], [8.867, 9.237, 17.179], [6.324, 4.695, 23.11], [10.137, 4.721, 19.755], [8.554, 5.123, 18.391], [4.577, 7.176, 24.869], [2.824, 7.224, 22.915], [9.836, 7.227, 22.916], [5.227, 8.828, 20.887], [8.074, 5.81, 23.398], [0.815, 4.721, 18.202], [2.822, 4.697, 23.113], [8.075, 0.559, 23.402], [4.577, 9.618, 24.927], [8.074, 9.619, 24.928], [1.078, 9.623, 24.932], [4.773, 2.499, 18.331], [8.141, 8.573, 20.807], [6.04, 6.821, 15.9], [5.25, 7.749, 15.014], [1.149, 0.71, 21.301], [6.169, 0.905, 15.348], [1.666, 7.36, 16.586], [7.726, 3.648, 13.94], [3.418, 2.313, 13.431], [3.013, 0.086, 18.199], [0.836, 0.46, 14.278], [3.356, 1.013, 12.609], [9.845, 5.089, 14.384], [9.99, 2.609, 14.236], [10.166, 7.304, 18.897], [8.971, 3.783, 14.699], [0.842, 1.877, 14.59], [8.474, 10.381, 18.11], [7.151, 9.898, 18.797], [7.838, 7.089, 17.522], [1.9, 2.718, 13.636], [3.875, 3.584, 20.16], [9.6, 0.169, 19.157], [1.235, 2.318, 16.017], [6.054, 2.654, 16.822], [5.359, 9.188, 15.43], [3.323, 9.478, 19.219]]}, "structure_after_r2SCAN": {"cell_angstrom": [10.5, 10.5, 30.0], "elements": "Si Si Si O O Si O Si O O O O O Si O Si O Si O O O Si O O Si O O O O O Si Si Si O Si Si O Si O O O O Si O Si O O O O O Si Si O O O Si Si O O O Si O O Si O O O O O O O O O O Hf O Hf Hf Hf O O Hf O O O O O O Hf Hf O Hf Hf O O Hf Hf O O Hf Hf Hf O O O Hf O Hf O Hf Hf O O O O O Hf O O Hf O O O O O O O O O O Hf O O O O O Hf O O Hf O O O Hf O O P O Pr O O P P O O O O O P P P O Pr O O O O O O O", "tags": "01111111100001010101110111110010001100111110011111000000000100001001011121112222112112211221212212122121211122121112112211112121121122212122222111111111111111111111111111", "positions_angstrom": [[6.223, 4.49, 6.437], [6.436, 4.392, 9.522], [8.536, 2.465, 10.343], [4.21, 2.152, 14.648], [9.334, 7.305, 13.093], [1.412, 5.706, 10.533], [0.858, 5.144, 9.135], [10.639, 6.37, 13.225], [0.366, 5.711, 11.77], [4.187, 0.811, 5.786], [7.568, 8.087, 5.888], [6.368, 3.982, 7.964], [7.666, 4.291, 5.689], [4.946, 7.621, 12.105], [9.73, 7.758, 7.369], [3.593, 10.393, 11.45], [4.166, 2.169, 7.98], [7.648, 0.44, 12.098], [9.373, 4.705, 7.623], [8.732, 1.593, 11.674], [4.208, 9.065, 12.135], [2.461, 7.046, 14.95], [4.89, 8.663, 6.241], [1.428, 7.252, 13.702], [9.069, 8.361, 11.885], [7.28, 5.751, 9.573], [8.132, 7.801, 10.702], [7.002, 10.466, 10.657], [3.679, 10.112, 8.08], [10.27, 10.38, 7.096], [7.499, 0.185, 9.128], [9.988, 9.17, 8.11], [6.169, 7.696, 6.697], [6.127, 0.39, 8.261], [6.919, 7.295, 9.77], [4.036, 4.766, 11.506], [9.416, 6.224, 5.339], [9.2, 7.764, 5.834], [9.802, 3.39, 10.024], [2.55, 4.66, 10.96], [3.934, 7.781, 14.774], [10.469, 8.698, 11.157], [1.311, 8.704, 10.278], [8.571, 9.499, 8.787], [10.389, 3.931, 8.636], [5.612, 7.54, 10.671], [8.391, 1.524, 9.025], [7.152, 3.282, 10.424], [1.992, 7.225, 10.35], [8.47, 9.646, 12.624], [9.216, 4.729, 5.993], [3.746, 9.859, 6.46], [6.428, 7.874, 8.32], [5.076, 3.48, 5.831], [2.205, 9.547, 5.919], [0.645, 10.102, 5.763], [0.906, 2.618, 6.094], [0.977, 9.071, 8.73], [0.717, 1.18, 5.291], [5.01, 4.628, 10.245], [3.995, 2.358, 6.36], [5.842, 6.102, 6.398], [2.51, 2.918, 5.968], [4.596, 0.791, 8.742], [4.405, 0.733, 10.329], [0.59, 2.769, 7.714], [10.373, 3.712, 5.417], [2.206, 9.913, 10.832], [10.183, 8.895, 5.068], [5.969, 7.687, 13.391], [6.591, 0.905, 13.17], [4.18, 6.188, 12.292], [9.892, 5.032, 22.828], [4.298, 0.741, 17.075], [7.748, 3.587, 17.679], [8.777, 3.899, 15.835], [1.143, 0.897, 23.121], [6.392, 8.805, 24.218], [2.888, 3.559, 24.22], [6.392, 10.279, 22.829], [0.885, 3.437, 20.212], [9.925, 1.857, 20.416], [6.391, 2.307, 22.636], [9.014, 3.28, 19.295], [1.386, 8.774, 20.267], [4.64, 2.262, 24.593], [1.142, 2.267, 24.594], [4.48, 1.144, 20.993], [4.554, 5.633, 19.034], [9.891, 3.561, 24.221], [2.893, 10.282, 22.835], [10.0, 7.985, 20.616], [6.388, 3.558, 24.22], [4.207, 3.453, 12.498], [1.142, 7.515, 24.594], [9.895, 8.81, 24.222], [3.415, 8.312, 20.599], [2.892, 2.309, 22.635], [2.686, 5.458, 15.014], [4.641, 0.895, 23.12], [4.639, 6.144, 23.114], [6.354, 0.465, 20.314], [6.395, 7.556, 22.631], [4.645, 6.536, 20.93], [8.137, 2.262, 24.592], [1.514, 8.324, 18.133], [6.265, 2.0, 19.106], [2.716, 2.45, 20.603], [8.142, 7.512, 24.587], [1.141, 6.149, 23.118], [6.714, 7.576, 20.578], [1.138, 4.709, 24.647], [8.338, 6.326, 20.902], [6.077, 4.466, 18.488], [2.852, 1.696, 18.648], [4.64, 4.704, 24.642], [1.975, 4.446, 16.516], [3.053, 7.162, 18.93], [9.898, 2.312, 22.637], [2.892, 8.808, 24.22], [6.102, 7.082, 18.746], [3.661, 4.457, 17.46], [8.218, 1.445, 17.036], [8.135, 1.081, 21.051], [8.14, 4.705, 24.643], [0.609, 6.213, 20.848], [9.894, 10.282, 22.834], [1.841, 10.252, 17.277], [8.951, 9.531, 16.892], [6.391, 5.029, 22.828], [10.174, 5.052, 19.432], [8.592, 5.429, 18.025], [4.643, 7.51, 24.587], [2.89, 7.559, 22.634], [9.902, 7.561, 22.634], [5.285, 9.116, 20.636], [8.14, 6.144, 23.116], [0.86, 5.149, 17.883], [2.888, 5.032, 22.832], [8.141, 0.894, 23.121], [4.644, 9.952, 24.645], [8.14, 9.954, 24.646], [1.144, 9.958, 24.65], [4.816, 2.778, 18.048], [8.17, 8.893, 20.553], [6.088, 6.606, 15.676], [5.512, 7.758, 14.9], [1.189, 1.032, 21.023], [6.228, 0.937, 15.378], [1.812, 7.55, 16.331], [8.211, 4.276, 13.345], [3.523, 2.36, 13.356], [3.099, 0.311, 17.937], [0.956, 0.638, 14.328], [3.386, 1.036, 12.584], [10.34, 5.231, 14.402], [10.107, 2.768, 14.036], [10.18, 7.603, 18.616], [9.206, 4.07, 14.392], [0.94, 2.076, 14.512], [8.542, 10.657, 17.83], [7.221, 10.154, 18.51], [7.81, 7.442, 17.218], [2.03, 2.847, 13.537], [3.94, 3.87, 19.916], [9.654, 0.486, 18.869], [1.281, 2.666, 15.901], [6.089, 2.908, 16.552], [5.984, 9.06, 15.515], [3.458, 9.712, 18.936]]}, "notes_on_the_results": {"known_limit": "Where our DFT code holds a lanthanide's 4f shell in the core, it uses pslibrary's PAW files with an added f projector. That projector was set by agreement with VASP, so a repeat in VASP isn't wholly independent. "}, "run_times": ["melt and quench of 2 cells with the learned potential PET-MAD, 64 runs (170 atoms): 2,153 to 7,219 s each on 4 vCPUs (AMD EPYC, Intel Xeon).", "r²SCAN relaxation in our DFT code, 128 runs (170 atoms): 154 to 1,458 s each on 16 vCPUs (AMD EPYC, Intel Xeon).", "HSE06 single point in our DFT code, 4 runs (170 atoms): 589 to 889 s each on 16 vCPUs (AMD EPYC, Intel Xeon)."]}